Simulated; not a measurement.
{"formula": "FrCeSe2", "space_group": "R-3m", "property": "refractive index and optical absorption", "method": {"name": "r²SCAN+rVV10 by independent particles, moved to HSE06's gap, without excitons, local fields, phonons or spin–orbit coupling", "program": "dft", "known_error": "We have no test on magnets, and in our tests on 54 other crystals with direct gaps over 1.2 eV, it missed the refractive index measured below the gap by 3% on average."}, "notes": ["Spin–orbit coupling, which is left out, splits a partly filled f shell, and may change the gap and this spectrum markedly.", "The onsets share the error of HSE06's gap. We have no test on such magnets, and in our tests on 44 magnetic insulators of 3d metals HSE06 missed the measured gap by 0.7 eV on average.", "The remaining notes are on the crystal's structure and ground state.", "Nearly all the compounds of Fr from which the hull is built are copies of like elements' compounds, so a missing competing phase is likelier than usual.", "r²SCAN leaves the 4f electron of trivalent Ce at the Fermi level, which can make an insulator a metal. A partly filled 4f shell has several states in r²SCAN, and a calculation can end in one that is up to 0.1 eV per atom above the lowest.", "r²SCAN+rVV10 can choose the wrong magnetic order, or give one to a crystal that really has none."], "caution": "Some of these results are doubtful; see the notes after them.", "structure": {"cell": {"a": 4.417, "c": 25.431}, "sites": [["Fr", "3a", 0, 0, 0], ["Ce", "3b", 0, 0, 0.5], ["Se", "6c", 0, 0, 0.229]], "relaxed_in": "r²SCAN+rVV10", "starting_structure": "a guess, made by putting other elements into another crystal's structure, with its cell estimated from like compounds, by learned potentials and a fit to DFT's volumes"}, "values": {"refractive_index_at_long_wavelengths": 2.09, "electronic_permittivity": 4.38, "refractive_index_at_589_nm": 2.16, "refractive_index_at_589_nm_by_polarisation": {"across c": 2.18, "along c": 2.11}, "birefringence_at_long_wavelengths": 0.059, "birefringence_at_589_nm": 0.069, "abbe_number": 22, "onset_of_direct_absorption_at_1_per_μm_eV": 3.06, "onset_above_band_gap_eV": 0.16, "onset_of_direct_absorption_at_10_per_μm_eV": 4.85, "direct_absorption_at_589_nm_per_μm": 0, "efficiency_of_an_ideal_solar_cell_0.5_μm_thick_by_direct_absorption_percent": 2.9}, "ground_state": {"method": "r²SCAN+rVV10", "program": "dft", "energy_above_hull_meV_per_atom": 0, "magnetic_order": "antiferromagnetic", "kind_of_order_is_decided_in_this_method": false}, "notes_on_the_results": {"notes": ["Every transition is moved up by 2.06 eV, which makes the least direct gap 2.99 eV, as in HSE06. The band gap in HSE06 is 2.90 eV, and without phonons nothing is absorbed between the two.", "The transition across r²SCAN+rVV10's least direct gap is weak: its Kane energy 2|p|²/m is 0.02 eV, as a mean over polarisations (0.02 across c and 0.01 along c). The first transition at that point whose mean Kane energy is 1 eV or more lies 1.84 eV higher.", "Some polarisation reaches 1 per μm at 3.04 eV, and at 3.62 eV all of them do, a spread of 0.57 eV. By axis, it is first reached at 3.05 eV across c and 3.60 eV along c. In between, the strongest absorption falls back to 1.0 per μm, at 3.31 eV.", "Up to 10 eV, the mean ε₂, smoothed by 0.1 eV, has peaks of 0.19 at 3.2 eV, 6.0 at 5.7 eV and 8.7 at 8.6 eV.", "Sunlight (AM1.5G) offers 2.4 mA/cm² above the band gap of 2.90 eV, of which a film 500 nm thick on a mirror, with no reflection at its front, absorbs 1.2 by direct transitions. With only the radiative loss of a perfect absorber with that gap, a film's efficiency would be 2.9%. That is as uncertain as the absorption near the edge.", "The shift exceeds the gap that it corrects, so the strength of the absorption near the edge is uncertain. Where that absorption is strong, the index is uncertain too, even at long wavelengths. In a magnet one shift for all transitions is crude, and those within an ion's own shell, which colour many such crystals, are missing. r²SCAN+rVV10 misplaces the f levels of Ce, so the transitions from or to them are unreliable.", "The order of its spins splits polarisations that the given structure makes alike, so the spread of the onsets is unsure, and the birefringence may owe something to that order.", "The remaining notes are on the crystal's structure and ground state.", "The magnetic order is undecided, since the lowest states are too close to rank with confidence.", "The gap depends on the order: in r²SCAN+rVV10 and on the same k-points, another state, with a net moment of 1.0 μB per formula unit, has a gap that is 0.07 eV narrower.", "Beside the open 4f shell of trivalent Ce, the gap in r²SCAN+rVV10 usually opens at the 4f levels, and one of this size was typically a third of HSE06's in our tests."]}, "run_times": {"this_property": ["HSE06 single point with band energies (8 atoms, 30 k-points, bands at 6 k-points, spin-polarised): 5.2 min on 32 vCPUs (AMD EPYC).", "r²SCAN+rVV10 single point with independent-particle optics, 2 runs (8 atoms, 196 k-points, spin-polarised): 56 s (1 k-point for the optics, 39 empty bands) and 5.5 min (73 empty bands, k·p interpolation between the k-points) on 16 vCPUs.", "Together these used 4.5 vCPU-hours."]}}